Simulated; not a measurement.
{"formula": "Ba2Ir2Al3", "space_group": "C2/m", "property": "Bader charges", "method": {"name": "r²SCAN, with Bader's analysis of the density", "program": "our DFT code", "known_error": "In our tests on over 100 crystals, our DFT code's and VASP's mean charges of an element differed by 0.01 e in the median, and by about 0.3 e at most, in perchlorates, where our DFT code's match a calculation with all the electrons."}, "notes": ["Sites are numbered by element in the order of the structure's list, and are given only where an element's atoms differ by 0.05 e or more.", "A Bader charge is not an oxidation state: in a salt it's usually smaller, and in an alloy it also counts how the atoms share the space.", "Our own script averages the atoms' charges, and gives any maximum of the density on a bond between two like atoms of a non-metal or metalloid to those atoms.", "Electrons between the atoms, as in an electride, count as an atom's unless the density has a maximum there.", "The values leave out spin–orbit coupling."], "values": {"mean_charges_e": {"Ba": 1.11, "Ir": -3.24, "Al": 1.42}, "charges_of_unlike_sites_e": {"Al1": 1.55, "Al2": 1.36}, "mean_basin_volumes_Å3": {"Ba": 27.8, "Ir": 35.9, "Al": 12.2}}, "structure": {"cell": {"a": 11.958, "b": 4.142, "c": 7.897, "beta": 123.09}, "sites": [["Ba", "4i", 0.3604, 0, 0.2403], ["Ir", "4i", 0.3845, 0, 0.7866], ["Al", "2a", 0, 0, 0], ["Al", "4i", 0.1647, 0, 0.4306]], "relaxed_in": "r²SCAN", "starting_structure": "a calculated one from the Alexandria database"}, "ground_state": {"method": "r²SCAN", "program": "our DFT code", "energy_above_hull_meV_per_atom": 66, "magnetic_order": "none"}, "run_times": {"this_property": ["Our DFT code, r²SCAN single point with Bader charges (7 atoms, 576 k-points): 9 s on 16 vCPUs (AMD EPYC)."]}}